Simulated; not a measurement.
{"formula": "Rb2Np2O7", "space_group": "Imma", "property": "relaxed structure and formation energy", "method": {"name": "r²SCAN+U (U = 1 eV on Np)", "program": "dft", "known_error": "On 18 oxides and halides of Np and Pu in our tests, each left out of the fit of its elements' energies, it missed measured formation enthalpies by 0.04 eV per atom on average, but, partly against estimated enthalpies, it put some halides 0.05 to 0.27 too low."}, "notes": ["A learned potential took the relaxation's first steps, and DFT finished it. No distortion of lower symmetry was looked for, except any that an order of spins or orbitals brings, so the crystal may be unstable against one.", "The values with spin–orbit coupling rest on a further run, with no atom moved and the spins started along c. All the others leave it out.", "The hull is built from a list of measured and predicted phases of these elements, in the same method. Most of those were relaxed by a learned potential and then loosely by DFT, which in a few left the potential's cell as it was.", "The energies of the metals with a U, and of O₂, F₂ and Cl₂, each have a shift that is fitted to measured formation enthalpies.", "A label such as Rb1 counts that element's sites, in the structure's order.", "The formation energy is relative to bcc Rb, Np's fitted energy and O₂'s fitted energy.", "The moments on neptunium are the spins alone, without the orbital moment, which opposes the spin and is usually as large or larger. The real moments on neptunium, and their order, may be quite different, or they may vanish.", "Neptunium has no stable isotope, so this crystal is radioactive.", "The formation energy isn't corrected for spin–orbit coupling.", "In our tests on NpO₂ and PuO₂, the gap in r²SCAN+U was 0.9 to 1.4 eV too narrow (against the measured gaps in McCleskey et al., J. Appl. Phys. 113, 013515, 2013).", "With spin–orbit coupling a gap in r²SCAN+U is usually too narrow, so it needn't be nearer the real one than the gap without.", "r²SCAN+U can choose the wrong magnetic order, or give one to a crystal that really has none."], "caution": "Some of these results are doubtful; see the notes after them.", "values": {"formation_energy_eV_per_atom": -2.801, "energy_above_hull_meV_per_atom": 0, "band_gap_eV": 2.22, "gap_is_direct": false, "least_direct_gap_eV": 2.3, "density_g_per_cm3": 6.59, "volume_Å3_per_atom": 17.34, "magnetic_order": "ferrimagnetic", "kind_of_order_is_decided_in_this_method": true, "net_moment_μB_per_formula_unit": 0.0, "band_gap_with_spin_orbit_eV": 1.72, "dimensions_of_bonding": 3, "is_polar": false, "nearest_neighbours_Å": {"Np–O": 1.83, "Rb–O": 2.75}, "neighbours": {"Rb1": "8 O (2 at 2.75, 4 at 2.90 and 2 at 3.14 Å) [RbO₈ hexagonal bipyramid]", "Rb2": "8 O (4 at 2.83 and 4 at 3.18 Å)", "Np1": "6 O (2 at 1.83 and 4 at 2.22 Å, the nearest two 180° apart) [NpO₆ octahedron, uneven bonds]", "Np2": "6 O (4 at 2.04 and 2 at 2.14 Å) [NpO₆ octahedron]", "O1 and O3": "2 Np at 2.04 to 2.22 Å (143° apart) and 2 Rb at 2.90 to 3.18 Å", "O2": "1 Np at 1.83 Å and 3 Rb (1 at 2.75 and 2 at 2.83 Å)"}, "lowest_mixture_of_other_formulas": [{"formula": "Rb2NpO4", "space_group": "I4/mmm", "share_of_atoms": 0.424, "formation_energy_eV_per_atom": -2.655, "structure_is_from": "the Materials Project"}, {"formula": "RbNpO4", "space_group": "P2_1/c", "share_of_atoms": 0.364, "formation_energy_eV_per_atom": -2.537, "structure_is_by_analogy": true}, {"formula": "Np2O5", "space_group": "C2/c", "share_of_atoms": 0.212, "formation_energy_eV_per_atom": -3.232, "structure_is_from": "the Materials Project"}], "energy_above_that_mixture_meV_per_atom": -67}, "measured": ["Measured on Rb2Np2O7 (phase not stated): formation enthalpy -2914 kJ/mol (298.15 K)."], "structure": {"cell": {"a": 8.133, "b": 11.186, "c": 8.388}, "sites": [["Rb", "4a", 0, 0, 0], ["Rb", "4c", 0.25, 0.25, 0.25], ["Np", "4b", 0, 0, 0.5], ["Np", "4d", 0.25, 0.25, 0.75], ["O", "4e", 0, 0.25, 0.8308], ["O", "8h", 0, 0.0801, 0.3103], ["O", "16j", 0.1971, 0.1222, 0.5841]], "relaxed_in": "r²SCAN+U (U = 1 eV on Np)", "before_relaxation": {"source": "a guess, made by putting other elements into another crystal's structure, and relaxing or resizing it with learned potentials", "space_group": "Imma", "cell": {"a": 8.096, "b": 11.206, "c": 8.415}, "sites": [["Rb", "4a", 0, 0, 0], ["Rb", "4c", 0.25, 0.25, 0.25], ["Np", "4b", 0, 0, 0.5], ["Np", "4d", 0.25, 0.25, 0.75], ["O", "4e", 0, 0.25, 0.8301], ["O", "8h", 0, 0.081, 0.3093], ["O", "16j", 0.1949, 0.1223, 0.5852]]}}, "notes_on_the_results": {"notes": ["Through its 6 O, Np1 shares corners with 4 Np (Np–O–Np 143°). Through its 6 O, Np2 shares corners with 6 Np (Np–O–Np 143°). That count leaves out Rb.", "Learned potentials relaxed some other structures of this formula and put them higher, and DFT didn't calculate them, so one may still be lower. The nearest are in space groups P2_1/c and P-1, and are estimated to lie about 25 and 30 meV per atom higher.", "The relaxed crystal is itself among the listed phases, one built by analogy with a form of K₂Np₂O₇.", "Occupations of the f shells' natural orbitals, out of 1 for each spin, with U = 1 eV on Np: Np1, majority 1.00, 0.57, 0.27, 0.26, 0.15 × 2, 0.07 and minority 0.51, 0.22, 0.21, 0.12, 0.11, 0.08, 0.00; Np2, majority 1.00, 0.39, 0.38, 0.30, 0.14 × 2, 0.13 and minority 0.27 × 2, 0.22, 0.13 × 2, 0.12, 0.00. These 5f orbitals are found without spin–orbit coupling, which would mix them, so the real states are combinations of them.", "The electrons with a U may settle in several states, and this is the lowest that a search found in this cell.", "The band gap runs from the top of the valence bands at Γ in the spin of the negative moments to the bottom of the conduction bands at Γ in the other. The least direct gap within one spin lies at Γ."]}, "run_times": {"relaxation_and_ground_state": ["The learned potential PET-OMat, first guess at the structure, which DFT may not use (22 atoms): 12 s on 4 vCPUs (AMD EPYC).", "r²SCAN+U single point, 10 runs (22 atoms): from 29 s (3×3×3 k-mesh, light settings) to 93 s (3×3×3 k-mesh, spin-polarised) on 4 vCPUs, summing to 9.3 min.", "r²SCAN+U single point, 12 runs (spin-polarised): from 19 s (22 atoms, 3×3×3 k-mesh, light settings) to 7.1 min (44 atoms, 64 k-points) on 16 vCPUs, summing to 18 min.", "r²SCAN+U search for the lowest filling of the orbitals, 2 runs (22 atoms, 2×2×2 k-mesh, spin-polarised, light settings): 31 s to 4.7 min each on 4 vCPUs (Intel Xeon).", "r²SCAN+U relaxation (22 atoms, 3×3×3 k-mesh, spin-polarised, 6 steps): 57 s on 16 vCPUs (Intel Xeon).", "r²SCAN+U single point with band energies, 3 runs (22 atoms, spin-polarised): from 28 s (16 k-points, bands at 16 k-points) to 74 s (128 k-points, bands at 55 k-points) on 16 vCPUs (Intel Xeon), summing to 2.9 min.", "r²SCAN+U+SOC single point with band energies, 2 runs (22 atoms, 16 k-points): 1.7 min (bands at 16 k-points) and 4.5 min (with a search for the band edges over many further k-points) on 16 vCPUs (AMD EPYC).", "Together these used 8.5 vCPU-hours."]}}